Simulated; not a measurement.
{"formula": "LiBa2Pb6", "space_group": "Fm-3m", "property": "Bader charges", "method": {"name": "r²SCAN, with Bader's analysis of the density", "program": "our DFT code", "known_error": "In our tests on over 100 crystals, our DFT code's and VASP's mean charges of an element differed by 0.01 e in the median, and by about 0.3 e at most, in perchlorates, where our DFT code's match a calculation with all the electrons."}, "notes": ["A Bader charge is not an oxidation state: in a salt it's usually smaller, and in an alloy it also counts how the atoms share the space.", "Our own script averages the atoms' charges, and gives any maximum of the density on a bond between two like atoms of a non-metal or metalloid to those atoms.", "Electrons between the atoms, as in an electride, count as an atom's unless the density has a maximum there.", "The values leave out spin–orbit coupling."], "values": {"mean_charges_e": {"Li": 0.87, "Ba": 1.18, "Pb": -0.54}, "mean_basin_volumes_Å3": {"Li": 4.1, "Ba": 29.6, "Pb": 38.0}}, "structure": {"cell": {"a": 10.522}, "sites": [["Li", "4a", 0, 0, 0], ["Ba", "8c", 0.25, 0.25, 0.25], ["Pb", "24e", 0.2803, 0, 0]], "relaxed_in": "r²SCAN", "starting_structure": "a calculated one from the Alexandria database"}, "ground_state": {"method": "r²SCAN", "program": "our DFT code", "energy_above_hull_meV_per_atom": 11, "magnetic_order": "none"}, "notes_on_the_results": {"notes": ["The remaining notes are on the crystal's structure and ground state.", "Spin–orbit coupling takes the ground state's density of states at the Fermi level from 0.30 to 0.47 per eV per atom."]}, "run_times": {"this_property": ["Our DFT code, r²SCAN single point with Bader charges (9 atoms, 7×7×7 k-mesh): 19 s on 4 vCPUs (Intel Xeon)."]}}